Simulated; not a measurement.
{"material": "amorphous Y₀.₈Si₀.₂O₁.₆ on monolayer WSe₂", "family": "amorphous insulators on monolayer channels", "design": {"channel": "WSe2", "host": "Y", "guest": "Si", "share": 0.2, "nitrogen": 0}, "what": "one periodic stack of amorphous Y₀.₈Si₀.₂O₁.₆ and monolayer WSe₂, with two interfaces", "formula": "W12Y36H8O76Se24Si9", "method": "A stack is periodic, with one perfect trigonal prismatic sheet of 12 formula units between the two faces of a film of the insulator. The film was melted and quenched alone by the learned potential PET-MAD, with every mass set to 25 u, and four hydrogens on each face, which extra anions balance (two H₂O in an oxide). Restraints kept it within 21 Å, the anions apart, and each hydrogen on an anion near its face. That potential, with D3's dispersion, laid the sheet on the film and set the stack's height. Then r²SCAN+rVV10 relaxed its atoms for up to about eight steps at Γ, and r²SCAN at one other k-point lined up the sheet and the film's middle by the potentials at their atoms. The insulator's edges are medians over 6 cells of the glass alone, which PET-MAD quenched and r²SCAN relaxed. They are from PBE0 with 1/ε∞ of exact exchange, in one snapshot of PET-MAD's zero-point and 300 K vibrations. The sheet is cut from the 2H crystal, as r²SCAN+rVV10 relaxes that. Its edges are the free sheet's in HSE06, each moved as spin–orbit coupling moves r²SCAN's. The code is our DFT code, but for the crystal, the spin–orbit shifts and the glass's ε∞, which are VASP's.", "check_against_measurements": {"summary": "This method failed its check, against 20 barriers for holes by photoemission on MoS₂ and WS₂ of one or more layers. A change of insulator was 1.31 eV off (root mean square), where 0.5 was allowed and predicting no change gives 1.28. The values were 1.0 eV off, and the worst, one each of TiO₂ and ZnO, 2.5 eV. Three changes of channel on silica were 0.95 eV off, against 0.57. Six conduction edges by internal photoemission were from 0.4 eV too low to 1.4 eV too high. These figures are from before hydrogen was tethered to the anions in the melt. The channel's gap, which the barrier for electrons subtracts, is unchecked, as are the density, the permittivity and the bonds.", "properties": {}}, "caveats": ["The barriers rest on the dipoles of the film's faces, which the potential and the assumed amount of hydrogen set, and the standard errors leave that out. The potential feels no long-range field, and nothing keeps a film unpolarised. So a stack's barriers are for the film's middle, between faces whose own can differ by 2 eV. An insulator that is grown on a sheet may meet it quite differently, and its screening of the sheet's gap isn't included.", "A stack has a gap if r²SCAN gives it over 0.3 eV at its one k-point. The others are averaged in, and the mean is unsound if they are the majority.", "By our own rule, a cell is partly crystallised if its cations' strongest Bragg peak is over half a perfect crystal's. Glassy ones have 0.15 to 0.4 of it, and some lie between.", "The hybrid's gaps of these glasses can miss those of real films by about 2 eV either way. Silica's is 9.9 eV against a measured 8.9 (Afanas'ev and Stesmans, 2000).", "The quick quench leaves defects in some films, such as molecules of water, or silicon with under four anions."], "this_stack": {"electron_barrier_ev": 2.435, "hole_barrier_ev": 2.074, "r2scan_gap_at_one_k_point_ev": 2.278}, "mean_of_all_stacks": {"electron_barrier_ev": 2.664, "hole_barrier_ev": 1.844, "percent_with_a_gap": 100.0}, "partly_crystallised": false, "strongest_bragg_peak_of_the_cations": 0.213, "closest_pair_across_without_hydrogen": {"atoms": "Se–O", "angstrom": 2.97}, "hydrogens_on_no_anion": 0, "oxygens_with_two_or_more_hydrogens": 0, "silicons_with_under_four_anions": 0, "quench_ps": 14.4, "structure_from_learned_potential": {"lattice_angstrom": [[11.424, 0.0, 0.0], [-5.712, 9.894, 0.0], [0.0, 0.0, 25.029]], "sites_fractional": [["W", 0.1817, 0.6799, 0.0718], ["Se", 0.8473, 0.3464, 0.0057], ["Se", 0.8496, 0.3475, 0.1379], ["W", 0.3469, 0.0127, 0.0727], ["Se", 0.0139, 0.6804, 0.0058], ["Se", 0.0151, 0.6794, 0.1387], ["W", 0.1801, 0.1793, 0.0723], ["Se", 0.8495, 0.8497, 0.0061], ["Se", 0.847, 0.8471, 0.1389], ["W", 0.3487, 0.5142, 0.0708], ["Se", 0.0142, 0.1796, 0.0055], ["Se", 0.0153, 0.1818, 0.139], ["W", 0.5152, 0.8471, 0.0724], ["Se", 0.1813, 0.5144, 0.0043], ["Se", 0.1839, 0.5141, 0.1368], ["W", 0.513, 0.3457, 0.0725], ["Se", 0.181, 0.0123, 0.006], ["Se", 0.1808, 0.0137, 0.1392], ["W", 0.6815, 0.6828, 0.0713], ["Se", 0.3469, 0.3449, 0.006], ["Se", 0.347, 0.3476, 0.1383], ["W", 0.8483, 0.0148, 0.0728], ["Se", 0.5154, 0.6818, 0.0047], ["Se", 0.5144, 0.6796, 0.138], ["W", 0.6808, 0.1798, 0.0729], ["Se", 0.3484, 0.8467, 0.0066], ["Se", 0.3474, 0.8458, 0.1389], ["W", 0.8483, 0.5138, 0.0719], ["Se", 0.5145, 0.1801, 0.007], ["Se", 0.5131, 0.1791, 0.1389], ["W", 0.0142, 0.8475, 0.0728], ["Se", 0.6801, 0.5124, 0.0061], ["Se", 0.6812, 0.5161, 0.1371], ["W", 0.0162, 0.3475, 0.0715], ["Se", 0.6814, 0.0144, 0.0061], ["Se", 0.6812, 0.0134, 0.1392], ["Y", 0.6855, 0.4795, 0.8741], ["Si", 0.4087, 0.2885, 0.5919], ["O", 0.5653, 0.2557, 0.8578], ["O", 0.3952, 0.1824, 0.5445], ["Y", 0.4239, 0.8477, 0.3234], ["O", 0.7816, 0.6999, 0.8972], ["Y", 0.1998, 0.6521, 0.8267], ["O", 0.3188, 0.6011, 0.6025], ["O", 0.7109, 0.1952, 0.5077], ["O", 0.061, 0.9445, 0.3005], ["O", 0.5599, 0.8186, 0.3746], ["O", 0.7929, 0.0757, 0.5705], ["O", 0.6657, 0.3542, 0.2418], ["O", 0.252, 0.5145, 0.5063], ["O", 0.8734, 0.1527, 0.6624], ["Y", 0.6214, 0.7486, 0.4421], ["O", 0.2429, 0.7871, 0.653], ["Y", 0.2519, 0.8808, 0.7343], ["O", 0.4272, 0.9888, 0.4793], ["Y", 0.55, 0.1993, 0.4664], ["O", 0.8602, 0.8882, 0.7073], ["O", 0.4601, 0.3007, 0.3376], ["Y", 0.7698, 0.4821, 0.6393], ["O", 0.1613, 0.9566, 0.4182], ["O", 0.2687, 0.6807, 0.7378], ["O", 0.3171, 0.3247, 0.7665], ["O", 0.0133, 0.1183, 0.7606], ["Si", 0.9731, 0.9618, 0.7546], ["Y", 0.9617, 0.2671, 0.7376], ["O", 0.9273, 0.2115, 0.3933], ["Si", 0.3032, 0.9356, 0.8711], ["O", 0.1529, 0.4014, 0.6773], ["O", 0.5044, 0.7179, 0.5184], ["O", 0.7678, 0.2481, 0.7683], ["O", 0.4491, 0.018, 0.9036], ["O", 0.0021, 0.6379, 0.475], ["O", 0.3729, 0.2366, 0.4303], ["O", 0.7936, 0.5383, 0.371], ["Y", 0.7417, 0.0282, 0.3702], ["O", 0.3418, 0.5805, 0.8383], ["Si", 0.4295, 0.3688, 0.3891], ["O", 0.8108, 0.8186, 0.5624], ["O", 0.7852, 0.6916, 0.4497], ["Si", 0.7229, 0.539, 0.4268], ["O", 0.8933, 0.0747, 0.2869], ["Si", 0.3446, 0.6511, 0.5399], ["O", 0.5128, 0.9749, 0.7232], ["O", 0.1886, 0.7908, 0.8945], ["Y", 0.258, 0.0818, 0.3494], ["O", 0.3945, 0.0218, 0.3181], ["O", 0.1363, 0.907, 0.5301], ["O", 0.8359, 0.3245, 0.3079], ["O", 0.7443, 0.2716, 0.6186], ["O", 0.9713, 0.3771, 0.468], ["O", 0.869, 0.9139, 0.3626], ["O", 0.3094, 0.77, 0.5335], ["Y", 0.7002, 0.684, 0.7423], ["O", 0.626, 0.0232, 0.2908], ["Y", 0.3731, 0.2385, 0.8308], ["Y", 0.8857, 0.1607, 0.4894], ["O", 0.4627, 0.4346, 0.8809], ["Y", 0.0177, 0.2926, 0.3077], ["O", 0.5027, 0.9914, 0.6055], ["Y", 0.8629, 0.3809, 0.3958], ["O", 0.4231, 0.4285, 0.5685], ["Y", 0.2083, 0.8086, 0.4609], ["Y", 0.1083, 0.5732, 0.6554], ["Y", 0.8161, 0.9378, 0.6293], ["O", 0.3519, 0.8953, 0.8157], ["O", 0.0588, 0.4447, 0.2441], ["O", 0.0317, 0.639, 0.3161], ["Y", 0.2094, 0.0998, 0.4883], ["Y", 0.9894, 0.7709, 0.8583], ["Y", 0.9308, 0.7523, 0.3452], ["O", 0.1161, 0.9725, 0.7356], ["O", 0.9006, 0.5506, 0.8678], ["O", 0.3261, 0.0448, 0.6629], ["Si", 0.1591, 0.6258, 0.3374], ["O", 0.7226, 0.9627, 0.4595], ["Y", 0.4505, 0.7898, 0.678], ["Y", 0.1588, 0.3882, 0.4363], ["O", 0.1137, 0.1678, 0.34], ["Y", 0.5457, 0.1375, 0.6683], ["O", 0.7052, 0.62, 0.6627], ["Y", 0.5742, 0.9599, 0.5309], ["O", 0.9748, 0.5936, 0.5928], ["O", 0.979, 0.3294, 0.578], ["O", 0.5647, 0.5009, 0.4159], ["O", 0.8984, 0.8576, 0.8036], ["O", 0.8371, 0.6596, 0.2663], ["O", 0.7123, 0.5274, 0.7887], ["Y", 0.6117, 0.6321, 0.5876], ["Y", 0.5677, 0.1063, 0.7986], ["Y", 0.8879, 0.4858, 0.7817], ["O", 0.7354, 0.5363, 0.5579], ["O", 0.0704, 0.4489, 0.7884], ["Y", 0.1993, 0.3735, 0.5879], ["Y", 0.5928, 0.2081, 0.31], ["Si", 0.9825, 0.0239, 0.3206], ["O", 0.5025, 0.6565, 0.7269], ["O", 0.0647, 0.7164, 0.7867], ["Y", 0.9229, 0.7283, 0.533], ["O", 0.7265, 0.4189, 0.4593], ["O", 0.919, 0.4863, 0.6963], ["Si", 0.8442, 0.2118, 0.6088], ["Y", 0.8885, 0.4922, 0.2534], ["Y", 0.879, 0.4407, 0.5268], ["O", 0.2533, 0.2238, 0.6184], ["O", 0.2683, 0.6585, 0.2901], ["O", 0.4256, 0.152, 0.7586], ["O", 0.6086, 0.8096, 0.625], ["O", 0.6562, 0.1871, 0.3904], ["O", 0.0961, 0.4757, 0.3646], ["O", 0.2353, 0.0288, 0.8611], ["Y", 0.3005, 0.5025, 0.7515], ["Y", 0.292, 0.9312, 0.5899], ["O", 0.324, 0.4205, 0.3842], ["O", 0.1073, 0.2168, 0.4967], ["Y", 0.2665, 0.1745, 0.7051], ["O", 0.2454, 0.7429, 0.3818], ["O", 0.5209, 0.3152, 0.6375], ["H", 0.7624, 0.6592, 0.2492], ["H", 0.1499, 0.5236, 0.2464], ["H", 0.608, 0.3818, 0.225], ["H", 0.6977, 0.0313, 0.2676], ["H", 0.7439, 0.7569, 0.8929], ["H", 0.4949, 0.1178, 0.8984], ["H", 0.3909, 0.5435, 0.8566], ["H", 0.4269, 0.4322, 0.916]]}, "structure_after_r2scan": {"lattice_angstrom": [[11.424, 0.0, 0.0], [-5.712, 9.894, 0.0], [0.0, 0.0, 25.029]], "sites_fractional": [["W", 0.1868, 0.6911, 0.0798], ["Se", 0.8534, 0.3578, 0.0127], ["Se", 0.8528, 0.3571, 0.146], ["W", 0.3534, 0.0239, 0.0797], ["Se", 0.0199, 0.6912, 0.013], ["Se", 0.0197, 0.6903, 0.1469], ["W", 0.1864, 0.1906, 0.08], ["Se", 0.8554, 0.8601, 0.0128], ["Se", 0.853, 0.8579, 0.1465], ["W", 0.3549, 0.5255, 0.0789], ["Se", 0.0206, 0.1915, 0.0131], ["Se", 0.0206, 0.1924, 0.147], ["W", 0.5199, 0.8576, 0.0795], ["Se", 0.1869, 0.5252, 0.0124], ["Se", 0.1896, 0.525, 0.1453], ["W", 0.5202, 0.3573, 0.08], ["Se", 0.1867, 0.0239, 0.0131], ["Se", 0.187, 0.0243, 0.1468], ["W", 0.6874, 0.6928, 0.0786], ["Se", 0.3531, 0.3565, 0.0133], ["Se", 0.3537, 0.3587, 0.1464], ["W", 0.8542, 0.0254, 0.08], ["Se", 0.5208, 0.6924, 0.0119], ["Se", 0.5209, 0.6914, 0.1459], ["W", 0.6861, 0.1913, 0.0796], ["Se", 0.3525, 0.8567, 0.0132], ["Se", 0.3537, 0.8575, 0.1468], ["W", 0.8532, 0.5243, 0.0795], ["Se", 0.5197, 0.1913, 0.0131], ["Se", 0.5192, 0.19, 0.1467], ["W", 0.02, 0.8577, 0.0801], ["Se", 0.6862, 0.5234, 0.0126], ["Se", 0.687, 0.5271, 0.1454], ["W", 0.0207, 0.3585, 0.0796], ["Se", 0.687, 0.0248, 0.013], ["Se", 0.6866, 0.0245, 0.1462], ["Y", 0.6755, 0.4762, 0.8659], ["Si", 0.4079, 0.2854, 0.5889], ["O", 0.5555, 0.2489, 0.8511], ["O", 0.3897, 0.1762, 0.5422], ["Y", 0.4286, 0.8427, 0.318], ["O", 0.7778, 0.6932, 0.8947], ["Y", 0.2035, 0.6498, 0.8211], ["O", 0.3259, 0.5992, 0.6002], ["O", 0.7085, 0.1895, 0.506], ["O", 0.0518, 0.9414, 0.3058], ["O", 0.5694, 0.8194, 0.3682], ["O", 0.7909, 0.0663, 0.5677], ["O", 0.6616, 0.375, 0.2504], ["O", 0.2463, 0.5012, 0.5065], ["O", 0.8681, 0.1392, 0.6605], ["Y", 0.6297, 0.7513, 0.4356], ["O", 0.2428, 0.7871, 0.6485], ["Y", 0.2571, 0.8819, 0.7304], ["O", 0.4204, 0.9851, 0.4837], ["Y", 0.5452, 0.1912, 0.4646], ["O", 0.8521, 0.8912, 0.7042], ["O", 0.4486, 0.2923, 0.3327], ["Y", 0.7684, 0.4831, 0.6369], ["O", 0.1546, 0.9418, 0.4128], ["O", 0.2708, 0.6789, 0.7324], ["O", 0.3207, 0.3234, 0.7615], ["O", 0.0277, 0.1182, 0.7551], ["Si", 0.973, 0.9571, 0.7489], ["Y", 0.9628, 0.262, 0.7337], ["O", 0.9262, 0.2106, 0.3952], ["Si", 0.2939, 0.927, 0.8695], ["O", 0.1474, 0.3983, 0.6739], ["O", 0.501, 0.706, 0.5116], ["O", 0.765, 0.2428, 0.7624], ["O", 0.4248, 0.0142, 0.9094], ["O", 0.0028, 0.6496, 0.46], ["O", 0.3681, 0.225, 0.4261], ["O", 0.7947, 0.5209, 0.3651], ["Y", 0.7383, 0.0319, 0.3685], ["O", 0.3457, 0.5758, 0.8305], ["Si", 0.4234, 0.3596, 0.3857], ["O", 0.8097, 0.809, 0.552], ["O", 0.7864, 0.6833, 0.4385], ["Si", 0.7202, 0.5259, 0.4193], ["O", 0.8853, 0.0693, 0.2919], ["Si", 0.3445, 0.6416, 0.5364], ["O", 0.5051, 0.9705, 0.7191], ["O", 0.1814, 0.7788, 0.8906], ["Y", 0.2552, 0.0763, 0.3442], ["O", 0.393, 0.014, 0.3175], ["O", 0.1334, 0.899, 0.5268], ["O", 0.8293, 0.3153, 0.311], ["O", 0.7487, 0.2695, 0.6145], ["O", 0.9721, 0.3758, 0.4707], ["O", 0.8777, 0.9282, 0.3741], ["O", 0.3065, 0.7587, 0.5309], ["Y", 0.6999, 0.6846, 0.7364], ["O", 0.6252, 0.025, 0.2867], ["Y", 0.3599, 0.2264, 0.8271], ["Y", 0.8861, 0.1536, 0.4872], ["O", 0.4508, 0.4216, 0.8778], ["Y", 0.0116, 0.2944, 0.3043], ["O", 0.5042, 0.9853, 0.6041], ["Y", 0.8639, 0.3737, 0.3984], ["O", 0.4235, 0.424, 0.564], ["Y", 0.2151, 0.8037, 0.4577], ["Y", 0.107, 0.5733, 0.6528], ["Y", 0.8149, 0.9232, 0.6222], ["O", 0.3573, 0.8956, 0.8157], ["O", 0.0373, 0.4592, 0.2474], ["O", 0.0483, 0.6581, 0.3285], ["Y", 0.2054, 0.0897, 0.4843], ["Y", 0.9855, 0.7635, 0.8537], ["Y", 0.9517, 0.7674, 0.367], ["O", 0.1072, 0.9564, 0.7257], ["O", 0.8873, 0.5407, 0.8627], ["O", 0.329, 0.0474, 0.6569], ["Si", 0.168, 0.6254, 0.3414], ["O", 0.7129, 0.9598, 0.4578], ["Y", 0.4503, 0.7893, 0.6698], ["Y", 0.1556, 0.379, 0.4346], ["O", 0.1138, 0.1734, 0.34], ["Y", 0.5463, 0.1355, 0.664], ["O", 0.7164, 0.6344, 0.655], ["Y", 0.575, 0.9483, 0.5297], ["O", 0.9721, 0.5827, 0.5874], ["O", 0.9771, 0.3149, 0.5753], ["O", 0.5634, 0.4873, 0.4109], ["O", 0.9008, 0.855, 0.7985], ["O", 0.8324, 0.6811, 0.2859], ["O", 0.7099, 0.5253, 0.7813], ["Y", 0.6102, 0.626, 0.5793], ["Y", 0.5635, 0.1024, 0.7942], ["Y", 0.8871, 0.4807, 0.7783], ["O", 0.7327, 0.5264, 0.5536], ["O", 0.0685, 0.444, 0.7841], ["Y", 0.1981, 0.3706, 0.5859], ["Y", 0.5908, 0.2039, 0.309], ["Si", 0.9796, 0.0257, 0.3267], ["O", 0.5036, 0.6544, 0.7174], ["O", 0.0653, 0.71, 0.7834], ["Y", 0.9246, 0.7157, 0.5268], ["O", 0.7258, 0.4136, 0.4569], ["O", 0.9172, 0.4881, 0.6927], ["Si", 0.8431, 0.2009, 0.6069], ["Y", 0.8766, 0.5134, 0.274], ["Y", 0.8575, 0.4134, 0.529], ["O", 0.2551, 0.2254, 0.617], ["O", 0.2645, 0.6538, 0.2896], ["O", 0.4084, 0.1347, 0.7558], ["O", 0.607, 0.8093, 0.6135], ["O", 0.6486, 0.1778, 0.3901], ["O", 0.095, 0.4696, 0.3642], ["O", 0.2187, 0.012, 0.8547], ["Y", 0.3042, 0.5005, 0.7446], ["Y", 0.2959, 0.9313, 0.5842], ["O", 0.3249, 0.4197, 0.3845], ["O", 0.1042, 0.2051, 0.4933], ["Y", 0.258, 0.1658, 0.7021], ["O", 0.2719, 0.733, 0.3855], ["O", 0.5258, 0.3166, 0.633], ["H", 0.8333, 0.7426, 0.2595], ["H", 0.1304, 0.5345, 0.2475], ["H", 0.6039, 0.4142, 0.2505], ["H", 0.7011, 0.0331, 0.2664], ["H", 0.7427, 0.7539, 0.8962], ["H", 0.4782, 0.1105, 0.8995], ["H", 0.388, 0.5323, 0.8494], ["H", 0.4157, 0.4315, 0.9114]]}, "definitions": "The barrier for holes is the channel's valence edge less the insulator's, and that for electrons is the insulator's conduction edge less the channel's. By our own rule, the glass's valence edge passes over one filled level for every 20 anions, which in oxides usually puts it 0.2 to 0.7 eV under the highest, and with nitrogen can put it further. Its conduction edge passes over up to as many empty levels that are spread over fewer than ten atoms.", "run_times": ["r²SCAN and HSE06 on the channel in our DFT code, 2 runs (3 to 12 atoms): 24 to 45 s each on 16 vCPUs (AMD EPYC, Intel Xeon).", "melt, quench and vibrations of the glass with PET-MAD, 6 runs (104 atoms): 2,905 to 3,006 s each on 4 vCPUs (AMD EPYC).", "r²SCAN relaxation of the glass in our DFT code, 6 runs (104 atoms): 149 to 583 s each on 16 vCPUs (AMD EPYC, Intel Xeon).", "levels of the glass in our DFT code, once with HSE06 and twice with dielectric-dependent PBE0, 6 runs (104 atoms): 224 to 432 s each on 16 vCPUs (AMD EPYC, Intel Xeon).", "melt and quench of the film with PET-MAD, 16 runs (129 atoms): 1,687 to 2,812 s each on 4 vCPUs (AMD EPYC).", "relaxation of the sheet on the film with PET-MAD and D3, 16 runs (165 atoms): 199 to 352 s each on 4 vCPUs (Intel Xeon).", "r²SCAN+rVV10 relaxation of the stack in our DFT code, 16 runs (165 atoms): 76 to 188 s each on 16 vCPUs (AMD EPYC)."]}